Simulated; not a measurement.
{"formula": "TlPbI3", "space_group": "Cmcm", "property": "relaxed structure and ground state", "method": {"name": "optB86b-vdW", "program": "VASP 6.6.1", "in_general": "The crystal is relaxed with density functional theory in VASP, a plane-wave PAW code, using optB86b-vdW, a nonlocal van der Waals functional, with spin. DFT starts from a learned potential's guess (PET-MAD or PET-OMat) where that lies near the starting structure, and from the starting structure too where the guess goes far. A few collinear magnetic orders are tried wherever a moment survives, and the relaxation keeps the starting symmetry unless such an order lowers it. All this is at 0 K, for perfectly ordered crystals, without zero-point energy, spin–orbit coupling or a Hubbard U. VASP gives the energies, forces and stresses, and our own optimiser moves the atoms and the cell, with the stress corrected for the finite cutoff.", "caveats": ["Spin–orbit coupling, which is left out, may narrow this gap. In our tests on 186 insulators with lead, pooled over methods from PBE and r²SCAN to hybrids and G₀W₀, it took 0.3 eV off the gap in the median, and up to 1.4."]}, "values": {"volume_Å3_per_atom": 40.81, "density_g_per_cm3": 6.45, "formation_energy_eV_per_atom": -0.637, "band_gap_eV": 2.04, "least_direct_gap_eV": 2.04, "magnetic_order": "none"}, "structure": {"cell": {"a": 4.619, "b": 14.907, "c": 11.851}, "sites": [["Tl", "4c", 0, 0.2471, 0.25], ["Pb", "4a", 0, 0, 0], ["I", "4c", 0, 0.9198, 0.25], ["I", "8f", 0, 0.3548, 0.5572]], "relaxed_in": "optB86b-vdW", "starting_structure": "a measured one from the Crystallography Open Database", "before_relaxation": {"space_group": "Cmcm", "cell": {"a": 4.625, "b": 14.885, "c": 11.857}, "sites": [["Tl", "4c", 0, 0.2489, 0.25], ["Pb", "4a", 0, 0, 0], ["I", "4c", 0, 0.9224, 0.25], ["I", "8f", 0, 0.3564, 0.5565]]}}, "measured": ["Measured at an unlisted temperature: a = 4.625 Å, b = 14.885 Å and c = 11.857 Å (Zeitschrift für Naturforschung B 32, 975, 1977; COD 7221381). The relaxed volume is the same. In the measured cell, the relaxed fractional coordinates put every atom within 0.04 Å of its measured place."], "notes_on_the_results": {"notes": ["Relaxed TlPbI₃: space group Cmcm, 10 atoms in the primitive cell, 40.81 Å³ per atom, 6.45 g/cm³", "Neighbours: Tl has 8 I (2 at 3.46, 4 at 3.59 and 2 at 3.98 Å). Pb has 6 I (2 at 3.19 and 4 at 3.24 Å) [PbI₆ octahedron, angles 87 to 93°]. I1 has 2 Pb at 3.19 Å and 2 Tl at 3.46 Å. I2 has 2 Pb at 3.24 Å (91° apart) and 3 Tl (2 at 3.59 and 1 at 3.98 Å).", "Formation energy: −0.637 eV per atom, from hcp Tl (space group P6_3/mmc), fcc Pb (space group Fm-3m) and solid I₂ (space group Cmce).", "Magnetism: no moments survive from a start with parallel spins.", "Band gap (optB86b-vdW): 2.04 eV, direct, at the zone-boundary point k = (0, 1, 0). Spin–orbit coupling, which is left out, may narrow this gap. In our tests on 186 insulators with lead, pooled over methods from PBE and r²SCAN to hybrids and G₀W₀, it took 0.3 eV off the gap in the median, and up to 1.4. Here k is in the reciprocal axes of the conventional cell."]}, "run_times": {"this_calculation": ["VASP, optB86b-vdW single point (10 atoms, 12 k-points, spin-polarised, light settings): 68 s on 16 vCPUs (Intel Xeon).", "The learned potential PET-OMat, finite-difference Hessian to precondition DFT's relaxation, 2 runs (10 atoms): 8 s each on 4 vCPUs (Intel Xeon).", "VASP, optB86b-vdW relaxation, 2 runs (10 atoms): 3.4 min (81 k-points, 3 steps) and 4.2 min (12 k-points, 5 steps) on 16 vCPUs.", "VASP, optB86b-vdW single point with band energies (10 atoms, 24 k-points, bands at 55 k-points): 2.8 min on 16 vCPUs (AMD EPYC).", "Together these used 3.1 vCPU-hours."]}}